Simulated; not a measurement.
{"formula": "Li2SeI6", "space_group": "R-3", "property": "band gap", "method": {"name": "HSE06, without phonons or spin–orbit coupling, but for the values that name the coupling", "program": "dft", "known_error": "In our tests on 150 semiconductors to which it gave 1 to 4 eV, HSE06 missed the measured gap by 0.3 eV on average, and was up to about 1 eV too narrow in ionic ones."}, "notes": ["HSE06's band edges were sought on its k-mesh, at points where the ground state's bands lie at or near their edges, and where its own levels pointed to a narrower gap. So a place that symmetry doesn't fix is usually taken from those bands, and is only rough.", "The change that spin–orbit coupling makes to the gap is from HSE06 made self-consistent with it.", "In our tests on 16 gaps under 4 eV, HSE06 with the coupling was 0.2 eV narrower than measured on average, and it can be 1 eV narrower in an ionic crystal.", "Coordinates of k are in the reciprocal axes of the conventional cell."], "values": {"band_gap_eV": 2.31, "gap_type": "direct", "valence_top_at": "near k = (0.15, 0.13, 0.28)", "conduction_bottom_at": "near k = (0.15, 0.13, 0.28)", "least_direct_gap_eV": 2.31, "band_gap_with_spin_orbit_eV": 1.97, "gap_type_with_spin_orbit": "indirect", "least_direct_gap_with_spin_orbit_eV": 2.03}, "structure": {"cell": {"a": 7.159, "c": 20.012}, "sites": [["Li", "6c", 0, 0, 0.3314], ["Se", "3a", 0, 0, 0], ["I", "18f", 0.0072, 0.3239, 0.0827]], "relaxed_in": "r²SCAN+rVV10", "starting_structure": "a calculated one, made by putting other elements into a structure from the Materials Project or the Crystallography Open Database and relaxing it with the learned potential PET-OMat"}, "ground_state": {"method": "r²SCAN+rVV10", "program": "dft", "energy_above_hull_meV_per_atom": 15, "band_gap_eV": 1.78, "band_gap_with_spin_orbit_eV": 1.5, "magnetic_order": "none"}, "run_times": {"this_property": ["HSE06 single point with band energies, 2 runs (9 atoms): 19 s (16 k-points, bands at 2 k-points) and 26 s (50 k-points, bands at 3 k-points) on 16 vCPUs (Intel Xeon).", "HSE06+SOC single point with band energies (9 atoms, 16 k-points, bands at 2 k-points): 2.6 min on 16 vCPUs (Intel Xeon).", "Together these used 53 vCPU-minutes."]}}